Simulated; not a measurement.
{"formula": "Eu2TeF2", "space_group": "I4/mmm", "property": "refractive index and optical absorption", "method": {"name": "r²SCAN by independent particles, moved to HSE06's gap, without excitons, local fields, phonons or spin–orbit coupling", "program": "dft", "known_error": "In our test on PbTe, whose gap spin–orbit coupling nearly closes, this method falsely made it a solar cell of 28% efficiency."}, "notes": ["Spin–orbit coupling, which is left out, may change the gap and this spectrum.", "The onsets share the error of HSE06's gap. In our tests on three rock-salt chalcogenides of divalent europium, HSE06's gap was 1 to 1.5 eV narrower than the measured one, and we have no test on its other compounds.", "Coordinates of k are in the reciprocal axes of the conventional cell.", "The remaining notes are on the crystal's structure and ground state.", "r²SCAN can make the volume of a compound of divalent Eu 5% too small.", "r²SCAN puts europium's filled 4f states too high, so the real gap may be much wider than r²SCAN's.", "The ground state's two gaps alone don't show whether spin–orbit coupling has inverted the bands.", "With spin–orbit coupling a gap in r²SCAN is usually too narrow, unless the bands are inverted, so it needn't be nearer the real one than the gap without.", "r²SCAN can choose the wrong magnetic order, or give one to a crystal that really has none."], "caution": "Some of these results are doubtful; see the notes after them.", "values": {"refractive_index_at_long_wavelengths": 2.19, "electronic_permittivity": 4.8, "refractive_index_at_589_nm": 2.37, "refractive_index_at_589_nm_by_polarisation": {"across c": 2.4, "along c": 2.3}, "birefringence_at_long_wavelengths": 0.093, "birefringence_at_589_nm": 0.105, "abbe_number": null, "onset_of_direct_absorption_at_1_per_μm_eV": 2.39, "onset_above_band_gap_eV": 0.17, "onset_of_direct_absorption_at_10_per_μm_eV": 2.71, "direct_absorption_at_589_nm_per_μm": 0, "efficiency_of_an_ideal_solar_cell_0.5_μm_thick_by_direct_absorption_percent": 13.3}, "structure": {"cell": {"a": 4.115, "c": 13.064}, "sites": [["Eu", "4e", 0, 0, 0.3572], ["Te", "2a", 0, 0, 0], ["F", "4d", 0, 0.5, 0.25]], "relaxed_in": "r²SCAN", "starting_structure": "a calculated one, made by putting other elements into a structure from the Materials Project or the Crystallography Open Database and relaxing it with the learned potential PET-OMat"}, "ground_state": {"method": "r²SCAN", "program": "dft", "energy_above_hull_meV_per_atom": 3, "magnetic_order": "ferromagnetic", "kind_of_order_is_decided_in_this_method": false}, "notes_on_the_results": {"notes": ["Spin–orbit coupling takes much of r²SCAN's gap, so this spectrum, which lacks it, may be far from the real one.", "Every transition is moved up by 1.80 eV, which makes the least direct gap 2.35 eV, as in HSE06. The band gap in HSE06 is 2.21 eV, and without phonons nothing is absorbed between the two.", "The transition across r²SCAN's least direct gap, at the zone-boundary point k = (0, 0, 1), is weak: its Kane energy 2|p|²/m is 0.18 eV, as a mean over polarisations (0.17 across c and 0.20 along c). That is summed over the 3 transitions within about 0.03 eV of the lowest. The first transition at that point whose mean Kane energy is 1 eV or more lies 2.02 eV higher.", "Up to 9 eV, the mean ε₂, smoothed by 0.1 eV, has peaks of 2.4 at 3.1 eV, 3.2 at 4.6 eV and 9.2 at 7.7 eV.", "The mean index rises by 0.3200 from 656 to 486 nm, for an Abbe number of 4.3, which doesn't count, since the crystal absorbs at or near those wavelengths.", "Sunlight (AM1.5G) offers 10.4 mA/cm² above the band gap of 2.21 eV, of which a film 500 nm thick on a mirror, with no reflection at its front, absorbs 7.6 by direct transitions. With only the radiative loss of a perfect absorber with that gap, a film's efficiency would be 13.3%. That is as uncertain as the absorption near the edge.", "The shift exceeds the gap that it corrects, so the strength of the absorption near the edge is uncertain. Where that absorption is strong, the index is uncertain too, even at long wavelengths. In a magnet one shift for all transitions is crude, and those within an ion's own shell, which colour many such crystals, are missing. If p, d or f levels of Te form a band edge, spin–orbit coupling mixes them, which can brighten a weak or forbidden transition, though not one that parity forbids. r²SCAN misplaces the f levels of Eu, so the transitions from or to them are unreliable.", "The remaining notes are on the crystal's structure and ground state.", "The magnetic order is undecided, since the lowest states are too close to rank with confidence.", "The gap depends on the order: in r²SCAN and on the same k-points, another state, with opposed spins and no net moment, has a gap that is 0.19 eV wider."]}, "run_times": {"this_property": ["HSE06 single point with band energies (5 atoms, 75 k-points, bands at 6 k-points, spin-polarised): 17 s on 16 vCPUs (Intel Xeon).", "r²SCAN single point with independent-particle optics (5 atoms, 392 k-points, 196-point k-mesh for the optics, 85 bands, k·p interpolation between the k-points, spin-polarised): 74 s on 4 vCPUs (Intel Xeon).", "r²SCAN single point with independent-particle optics (5 atoms, 392 k-points, 1 k-point for the optics, 32 empty bands, spin-polarised): 54 s on 4 vCPUs (Intel Xeon).", "Together these used 13 vCPU-minutes."]}}